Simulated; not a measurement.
{"formula": "RbLiCuBr4", "space_group": "P-1", "property": "magnetic ground state among collinear orders", "method": {"name": "r²SCAN+U+rVV10 (U = 3 eV on Cu)", "program": "dft", "known_error": "It can choose the wrong order, or give one to a crystal that really has none, and on three antiferromagnets of divalent Cu in our tests, r²SCAN with a U made the strongest coupling 1.3 to 1.9 times the measured one. Its competing phases and elements may have used any of our builds. Put on one zero, their energies agreed within 0.13 meV per atom in nine of ten, but about one magnetic run in fifty ended in another state."}, "notes": ["The moments are spins alone, and a site's is that within a sphere whose radius is about 0.4 of its atom's shortest bond.", "A label such as Br1 counts that element's sites, in the structure's order.", "In our tests on five chlorides and bromides, the gap in r²SCAN with a U was up to 1.5 eV too narrow.", "With a U, an order of the d orbitals can distort a crystal far more than it really does."], "caution": "Some of these results are doubtful; see the notes after them.", "values": {"magnetic_order": "antiferromagnetic", "kind_of_order_is_decided_in_this_method": true, "net_moment_μB_per_formula_unit": 0.0, "site_moments_μB": {"Cu": [0.48, -0.48], "Br1": [0.08, -0.08], "Br2": [0.07, -0.07], "Br3": [0.08, -0.08], "Br4": [0.08, -0.08]}, "list_of_orders": [{"order": "the ground state's order (spins opposed in none of the Cu–Cu pairs at 5.13 Å, all at 5.63 Å and all at 6.43 Å)", "energy_meV_per_magnetic_atom": -4.9}, {"order": "spins opposed in none of the Cu–Cu pairs at 5.13 Å, all at 5.63 Å and none at 6.43 Å", "energy_meV_per_magnetic_atom": -4.8}, {"order": "spins opposed in half of the Cu–Cu pairs at 5.13 Å, all at 5.63 Å and all at 6.43 Å", "energy_meV_per_magnetic_atom": -4.4}, {"order": "spins opposed in all of the Cu–Cu pairs at 5.13 Å, all at 5.63 Å and all at 6.43 Å", "energy_meV_per_magnetic_atom": -4.3}, {"order": "parallel spins", "energy_meV_per_magnetic_atom": 0}]}, "structure": {"cell": {"a": 6.549, "b": 7.574, "c": 8.818, "alpha": 105.4, "beta": 104.5, "gamma": 95.51}, "sites": [["Rb", "2i", 0.2028, 0.1806, 0.3634], ["Li", "2i", 0.1992, 0.3614, 0.8641], ["Cu", "2i", 0.3438, 0.6913, 0.2163], ["Br", "2i", 0.0808, 0.7773, 0.0237], ["Br", "2i", 0.1273, 0.6388, 0.3861], ["Br", "2i", 0.3587, 0.0722, 0.7372], ["Br", "2i", 0.4816, 0.5706, 0.8001]], "relaxed_in": "r²SCAN+U+rVV10 (U = 3 eV on Cu)", "starting_structure": "a calculated one from the Alexandria database"}, "ground_state": {"method": "r²SCAN+U+rVV10", "program": "dft", "energy_above_hull_meV_per_atom": 41}, "notes_on_the_results": {"notes": ["By their coarse meshes of k-points, the list's energies can be several meV off.", "The crystal's relaxation began in space group P2_1/m with 14 atoms in the primitive cell, and didn't keep that symmetry.", "Spins are parallel out to 5.13 Å, and opposed in all of the Cu–Cu pairs at 5.63 Å and in all at 6.43 Å. The spins form (001) layers 3.5 to 4.6 Å apart, two up and two down.", "This is the lowest state found from 31 collinear starts. The list's distances and energies, per Cu, are from rougher runs with fewer k-points, on one structure close to the final one. With the two compared states relaxed and with the full k-points, this state lies 4.0 meV per Cu below parallel spins. The list leaves out further states.", "Parallel spins end 159 meV per Cu lower from a later start than from their first one, which may come from another structure, other moments or another filling of the orbitals.", "The electrons with a U may settle in several states, and this is the lowest that a search found in this cell. The orbitals with a U have less symmetry than the starting structure, and the atoms were free to follow."]}}